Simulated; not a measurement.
{"formula": "AgZnPO4", "space_group": "P2_1/c", "property": "point defect", "of": {"defect": "Li on Zn's site"}, "method": {"name": "HSE06 supercell at one k-point, with the atoms held where r²SCAN left them after a search in PBEsol, and corrected for its size", "program": "VASP 6.6.1, with our DFT code for the band gap and the permittivities, and pydefect 0.10.1 for the correction", "known_error": "Only two deep acceptors' levels were checked, which were 0.06 and 0.13 eV deeper than measured; it binds localised holes less deeply than our study in r²SCAN, by up to 2 eV in the widest gaps."}, "notes": ["Charges from +1 to −1 were calculated, in a supercell of 112 atoms whose images lie 12.5 Å apart. There, at one mean-value k-point, away from Γ, VASP relaxed eleven defect structures with PBEsol, and then, with r²SCAN, the best at each charge that the defect held. A relaxation stops, often at its first step in the second functional, once it is predicted to gain under 4 meV more in the first or 8 meV in the second, and that gain is counted. One that runs out of steps may have up to 50 meV left. The size correction (after Kumagai and Oba) uses a static permittivity of 5.9 to 7.4 by axis.", "Only the nearest neighbours are listed, so longer bonds may be left out.", "The remaining notes are on the crystal's structure and ground state.", "r²SCAN puts Cu's and Ag's filled d levels too high, so such a compound's gap is typically 0.8 to 1.5 eV too narrow, and can close."], "caution": "Some of these results are doubtful; see the notes after them.", "values": {"host_band_gap_eV": 3.59, "stable_charges": [0, -1], "further_charges_may_be_stable": true, "transition_levels": [{"charges": "0/-1", "above_valence_band_eV": null, "below_conduction_band_eV": null}]}, "structure": {"cell": {"a": 5.119, "b": 10.447, "c": 8.871, "beta": 124.08}, "sites": [["Ag", "4e", 0.1705, 0.1058, 0.4843], ["Zn", "4e", 0.3429, 0.6579, 0.5262], ["P", "4e", 0.3853, 0.1059, 0.2066], ["O", "4e", 0.0709, 0.1221, 0.1905], ["O", "4e", 0.3509, 0.671, 0.1155], ["O", "4e", 0.351, 0.1645, 0.0377], ["O", "4e", 0.4771, 0.5371, 0.7237]], "relaxed_in": "r²SCAN", "starting_structure": "a measured one from the Crystallography Open Database"}, "ground_state": {"method": "r²SCAN", "program": "our DFT code", "energy_above_hull_meV_per_atom": 0, "magnetic_order": "none"}, "notes_on_the_results": {"notes": ["VASP then ran HSE06 on two of the defect's structures and on the perfect cell, with the atoms held. Those are the states that were stable in r²SCAN or might become so, and the hybrid hasn't tested any other charge. The valence-band top is the perfect cell's highest level, moved by r²SCAN's step from its k-point to the true top, and the gap of 3.6 eV is HSE06's by our DFT code.", "As the Fermi level rises through the gap, the defect's charge goes from 0 to −1. (0/−1) isn't settled: at a charge of 0, the study in r²SCAN, with self-interaction taken out, traps its hole, and the hybrid binds it less than that study does, and by under 0.6 eV if at all, on a structure from that study. It isn't known whether the defect can turn positive.", "Counting from the valence-band top, the study from r²SCAN's energies, in the same gap, has (0/−1) at 1.40 eV. That study's energy at a charge of 0 isn't plain r²SCAN's, whose self-interaction tends to spread a carrier. The trapped hole's energy is taken from its orbital, as calculated in the same structure without that carrier.", "At a charge of −1, it has 4 O at 1.94 to 1.97 Å, where Zn had 4 O at 1.94 Å.", "With self-interaction taken out, the study in r²SCAN traps a hole 1.40 eV from the valence-band top, at a charge of 0. Methods can differ by half an eV or more on such a carrier, even on one structure.", "These further numbers aren't settled. A state at a charge of 0 isn't counted, since a carrier is bound less than in r²SCAN with its self-interaction taken out. If it is counted, then by HSE06's own states, at 0 and −1, (0/−1) lies 0.50 eV above the valence-band top.", "No starting structure put a second hole into the first one's distortion, so a state with two may lie lower than any here, which would deepen its level or add one.", "HSE06 often makes so wide a gap too narrow, by a few tenths of an eV or, in the widest, by over 2 eV, so levels may lie further from one edge or both than is given, and one just inside the true gap may be missed.", "The remaining notes are on the crystal's structure and ground state.", "An estimate puts this formula's other structure higher. It rests on a stored DFT result in our DFT code's r²SCAN+rVV10, shifted by a fit to the scale of our DFT code's r²SCAN. Only the shift depends on a structure that a learned potential relaxed."]}, "run_times": {"this_property": ["Our DFT code, r²SCAN single point (28 atoms, 36 k-points): 16 s on 4 vCPUs (Intel Xeon Platinum 8488C).", "Our DFT code, HSE06 single point with band energies (28 atoms, 45 k-points, bands at 3 k-points): 7.2 min on 16 vCPUs (Intel Xeon).", "Our DFT code, r²SCAN single point with band energies (28 atoms, 72 k-points, bands at 4 k-points): 6 s on 16 vCPUs (AMD EPYC).", "Our DFT code, r²SCAN DFPT Γ-point phonons, permittivity and Born charges with their ground state (28 atoms, 54 k-points, further k-points of its own for the field's response): 3.5 min on 16 vCPUs (AMD EPYC).", "pydefect, finite-size charge corrections, 19 runs: 2 to 4 s each on 4 vCPUs, summing to 44 s.", "Its runs, timed or not, include those on the perfect crystal, and the semilocal search for the defect's structures."]}}